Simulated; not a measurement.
{"formula": "PtS2", "space_group": "Fd-3m", "property": "electronic permittivity and Born charges", "method": {"name": "HSE06 perturbation theory, with the ions held, on the structure from r²SCAN", "program": "dft", "known_error": "In our tests of HSE06 on 19 crystals without moments, the electronic permittivity was typically 2% from the measured one, and at worst 35% too low."}, "notes": ["The indices and the reflectance, at normal incidence, hold well below the gap and above the vibrations, and the polarisability is by Clausius and Mossotti's relation.", "Tensors have x along a and y in the plane of a and b, and a Born tensor is that of the atom at its site's listed position, with a row for each direction of the field.", "The structure's stability wasn't tested in HSE06.", "The values leave out spin–orbit coupling.", "The remaining notes are on the crystal's structure and ground state.", "The gap in r²SCAN is typically 20 to 30% too narrow, by our tests."], "values": {"electronic_permittivity": 9.75, "refractive_index": 3.12, "principal_refractive_indices": [3.122, 3.122, 3.122], "birefringence": 0.0, "reflectance_below_the_gap": 0.265, "electronic_polarisability_Å3_per_formula_unit": 11.1, "electronic_permittivity_tensor": [[9.75, 0, 0], [0, 9.75, 0], [0, 0, 9.75]], "born_charges_e": [{"site": "Pt", "mean": 1.99, "tensor": [[1.99, 1.16, 1.16], [1.16, 1.99, 1.16], [1.16, 1.16, 1.99]]}, {"site": "S", "mean": -1.0, "tensor": [[-1.0, 0.67, 0.67], [0.67, -1.0, 0.67], [0.67, 0.67, -1.0]]}]}, "structure": {"origin_choice": 2, "cell": {"a": 10}, "sites": [["Pt", "16c", 0, 0, 0], ["S", "32e", 0.2385, 0.2385, 0.2385]], "relaxed_in": "r²SCAN", "starting_structure": "a calculated one from the Alexandria database"}, "ground_state": {"method": "r²SCAN", "program": "dft", "energy_above_hull_meV_per_atom": 0, "magnetic_order": "none"}, "run_times": {"this_property": ["HSE06 single point (12 atoms, 16 k-points): 5 s on 16 vCPUs (Intel Xeon).", "HSE06 DFPT permittivity and Born charges with their ground state (12 atoms, 16 k-points, 144-point k-mesh for the field's response in a reduced basis, 384-point k-mesh for the sum of the electric susceptibility, 2×2×2 k-mesh for the exact exchange in that response): 19 min on 16 vCPUs (Intel Xeon).", "Together these used 5.2 vCPU-hours."]}}